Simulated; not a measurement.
{"material": "amorphous Fe₇₁Ni₁₆B₁₃", "nominal_atomic_percent": {"B": 13.0, "Fe": 71.0, "Ni": 16.0}, "how_its_cells_were_made": "The learned potential PET-OMat-S 1.0 cooled 4 melts of about 100 atoms (starting temperature 2600 to 2800 K) at 70 to 77 K/ps, with its pressure corrected to DFT's, to 45% of their starting temperature, and then to 300 K in a few ps. VASP, in r²SCAN at one k-point, with collinear spin from a ferromagnetic start, then relaxed each glass's atoms and volume at 0 K. So fast a quench leaves more disorder than a real glass has, and the composition may really crystallise or unmix.", "cell": "Number 3 of 4. One cell's values scatter about the glass's.", "atoms_in_the_cell": {"B": 12, "Fe": 69, "Ni": 16}, "structure": {"method": "A learned potential's quench, relaxed in r²SCAN by VASP.", "cubic_cell_side_angstrom": 10.211, "positions_angstrom": {"B": [[7.66, 9.28, 0.43], [5.95, 0.53, 8.62], [8.75, 1.66, 7.33], [7.43, 6.39, 4.9], [1.1, 3.56, 8.15], [0.71, 0.85, 10.19], [5.08, 0.45, 3.5], [9.18, 8.64, 7.75], [6.07, 3.81, 2.74], [3.92, 5.75, 7.48], [2.03, 8.61, 5.27], [1.51, 1.05, 2.93]], "Fe": [[5.39, 5.5, 5.84], [1.13, 2.62, 4.24], [5.19, 8.56, 3.27], [9.01, 6.46, 0.62], [0.37, 2.21, 1.6], [4.53, 1.68, 7.57], [6.05, 2.14, 4.3], [3.72, 5.67, 9.6], [5.94, 6.12, 3.35], [2.15, 3.89, 10.08], [1.32, 6.8, 9.96], [5.77, 8.74, 9.74], [0.55, 1.94, 6.71], [3.4, 7.91, 8.69], [6.5, 10.04, 4.92], [7.2, 4.32, 4.39], [3.2, 3.75, 7.76], [0.45, 4.91, 1.53], [7.09, 3.48, 6.69], [7.21, 8.64, 6.98], [2.62, 10.04, 7.14], [1.04, 6.69, 5.45], [3.93, 9.66, 5.12], [1.46, 5.06, 3.75], [5.48, 4.36, 8.36], [9.8, 8.65, 9.87], [3.32, 7.03, 3.93], [7.85, 4.85, 9.09], [7.47, 5.92, 6.94], [4.69, 7.09, 1.43], [8.72, 2.29, 5.17], [5.75, 7.72, 5.41], [4.21, 4.14, 3.78], [9.47, 3.75, 3.28], [5.03, 9.35, 7.29], [9.62, 6.52, 8.0], [9.29, 3.83, 7.42], [1.78, 9.48, 9.52], [5.57, 6.92, 8.01], [0.12, 0.15, 8.15], [4.63, 4.58, 1.37], [2.67, 5.85, 1.77], [2.14, 1.74, 8.72], [7.32, 2.37, 8.86], [6.96, 0.03, 2.48], [6.96, 7.67, 1.61], [9.21, 5.14, 5.41], [5.02, 2.13, 2.09], [0.81, 7.4, 2.12], [9.85, 2.28, 9.12], [1.06, 8.2, 7.37], [1.27, 0.32, 5.01], [1.07, 4.17, 6.09], [7.69, 2.4, 2.44], [7.75, 8.31, 4.0], [1.82, 5.76, 7.82], [9.02, 6.38, 3.32], [3.44, 7.48, 6.35], [9.05, 7.58, 5.85], [4.01, 0.12, 9.39], [2.9, 8.36, 0.95], [6.78, 1.12, 6.76], [2.51, 9.35, 3.19], [4.32, 2.59, 9.95], [8.84, 0.81, 0.72], [2.48, 3.31, 2.23], [9.36, 0.62, 3.46], [4.52, 10.02, 1.56], [7.98, 10.18, 8.7]], "Ni": [[3.34, 1.47, 3.69], [2.81, 2.05, 5.97], [4.87, 3.27, 5.93], [3.09, 5.11, 5.64], [0.18, 8.59, 4.1], [0.78, 9.88, 1.62], [6.35, 0.9, 0.32], [2.61, 1.15, 1.02], [0.06, 4.79, 9.4], [6.46, 3.44, 0.54], [7.76, 7.59, 9.13], [7.56, 5.04, 1.94], [6.2, 5.98, 0.01], [8.84, 3.49, 0.64], [9.0, 10.13, 6.07], [8.97, 8.76, 2.01]]}}, "density": {"method": "The volume that VASP's r²SCAN gave after the learned potential's quench.", "known_error": "Against 31 measured amorphous metals it was 3% high on average, and its root-mean-square error in a change was 9%.", "g_per_cm3": 7.68}}